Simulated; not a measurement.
{"formula": "MgAl2C2", "space_group": "P-3m1", "property": "point defect", "of": {"defect": "C vacancy"}, "method": {"name": "r²SCAN supercell at one k-point, searched from several starting structures in PBEsol, corrected for its size, and set against HSE06's band edges", "program": "VASP 6.6.1, with our DFT code for the band edges and the permittivity, and pydefect 0.10.1 for the correction", "known_error": "Seven anion vacancies' levels were 0.6 eV from measured ones on average; formation energies were 0.5 eV off for Schottky and Frenkel pairs, nearly all in halides, and a like calculation of neutral oxygen vacancies was 0.8 eV off."}, "notes": ["Charges from +4 to −4 were calculated, in a supercell of 90 atoms whose images lie 10.1 Å apart. There, at one mean-value k-point, away from Γ, VASP relaxed 21 defect structures with PBEsol, and then, with r²SCAN, the best at each charge that the defect held. A relaxation stops, often at its first step in the second functional, once it is predicted to gain under 4 meV more in the first or 8 meV in the second, and that gain is counted. One that runs out of steps may have up to 50 meV left. The size correction (after Kumagai and Oba) uses a static permittivity of 15 to 30 by axis.", "Aligned by the mean electrostatic potential, HSE06's valence-band top lies 0.42 eV below r²SCAN's, and its conduction-band bottom 0.04 eV below r²SCAN's, whose gap is 2.12 eV with the supercell's settings. Unless it is said below, a deep level stays put while those edges move, so its depth changes by that edge's shift.", "The remaining notes are on the crystal's structure and ground state.", "The gap in r²SCAN is typically 20 to 30% too narrow, by our tests."], "caution": "Some of these results are doubtful; see the notes after them.", "structure": {"cell": {"a": 3.373, "c": 5.785}, "sites": [["Mg", "1a", 0, 0, 0], ["Al", "2d", "1/3", "2/3", 0.3506], ["C", "2d", "1/3", "2/3", 0.7296]], "relaxed_in": "r²SCAN", "starting_structure": "a measured one from the Crystallography Open Database"}, "values": {"host_band_gap_eV": 2.49, "stable_charges": [2, 1, 0, -1, -2], "transition_levels": [{"charges": "+2/+1", "above_valence_band_eV": 1.7, "below_conduction_band_eV": 0.8}, {"charges": "+1/0", "above_valence_band_eV": 1.88, "below_conduction_band_eV": 0.62}, {"charges": "0/-1", "above_valence_band_eV": 2.23, "below_conduction_band_eV": 0.27}, {"charges": "-1/-2", "above_valence_band_eV": 2.35, "below_conduction_band_eV": 0.15}], "formation_energy_with_fermi_level_at_valence_band_top_eV": {"+2": -0.32, "+1": 1.38, "0": 3.26, "-1": 5.48, "-2": 7.83, "-3": 10.79}, "formation_energy_with_fermi_level_in_mid_gap_eV": 2.18, "growth_for_these_energies": {"favours_the_defect": "most", "chemical_potentials_from_elements_at_0_K_eV": {"C": -0.35}, "in_equilibrium_with": ["elemental Mg", "solid Al₄C₃ from the Materials Project"]}, "opposite_growth": {"chemical_potentials_from_elements_at_0_K_eV": {"C": 0.0}, "in_equilibrium_with": ["elemental C"], "adds_to_formation_energy_eV": 0.35}, "unpaired_electrons": {"+2": 0, "+1": 1, "0": 2, "-1": 1, "-2": 0}, "capture_of_a_carrier": {"charge_before": 1, "captures": "hole", "zero_phonon_line_eV": 1.7, "relaxation_energy_eV": 0.48, "mean_phonon_energy_meV": 55, "huang_rhys_factor": 8.8, "classical_barrier_to_nonradiative_capture_eV": 0.76, "emission_peak_if_radiative_eV": 1.21, "emission_width_at_300_K_eV": 0.43}}, "ground_state": {"method": "r²SCAN", "program": "our DFT code", "energy_above_hull_meV_per_atom": 0, "magnetic_order": "none"}, "notes_on_the_results": {"notes": ["At a charge of +2, its 4 nearest Al (at first 2.00 to 2.19 Å away) move about 0.1 Å outwards. At a charge of +1, with one unpaired electron and 58% of the atoms' spin on three Al, two C and one Mg, its 4 nearest Al (at first 2.00 to 2.19 Å away) move by up to 0.2 Å outwards and 0.1 Å inwards. At a charge of 0, with two unpaired electrons and 44% of the atoms' spin on three Al and three C, its 4 nearest Al (at first 2.00 to 2.19 Å away) move by up to 0.2 Å outwards and 0.2 Å inwards. At a charge of −1, with one unpaired electron and 50% of the atoms' spin on two Al, two C and one Mg, its 4 nearest Al (at first 2.00 to 2.19 Å away) move by up to 0.1 Å outwards and 0.3 Å inwards. At a charge of −2, its 4 nearest Al (at first 2.00 to 2.19 Å away) move by up to 0.1 Å outwards and 0.6 Å inwards.", "At a charge of +1 the defect can capture a hole from the valence-band top, which frees 1.70 eV. The atoms then move, by 1.4 amu^½ Å in mass-weighted distance, and give 0.48 eV to phonons, so the emission peaks at 1.21 eV. Of that relaxation, 0.14 eV is the correction for the cell's size, mostly for the ions' polarisation beyond it. The motion and its forces are only those within the cell. By the forces that set off that motion, the phonons' mean energy is 55 meV, and so the Huang–Rhys factor is 8.8. That makes the band 0.39 eV wide at half its height in the cold, and 0.43 eV at 300 K. The two states' parabolas cross 0.76 eV up, which is the classical barrier to capture without light. Any error in HSE06's gap passes into these energies. Stiff modes rule the phonons' mean energy, so the Huang–Rhys factor is a lower bound. In our tests in GaN, this method's emission peaks were 0.15 to 0.9 eV too low.", "That near the conduction-band bottom, and at so high a charge, (−1/−2) may not lie in the gap at all, given the error of the correction for the cell's size.", "With the Fermi level at the valence-band top, the formation energy is 14.06 eV at a charge of −4. By these runs that charge is never stable, and in a larger cell the defect may not keep it.", "With the Fermi level less than 0.16 eV above the valence-band top its energy is below zero, so it would form until it had pushed the Fermi level back.", "The charges +1 and −1 are stable by 0.09 eV at most, which is within this method's error, so they may not all be stable. Each charge's spin was chosen at a k-point that splits degenerate levels, and in PBEsol unless another came close there, so a higher one may be the true one. HSE06 often makes so wide a gap too narrow, by a few tenths of an eV or, in the widest, by over 2 eV, so levels may lie further from one edge or both than is given, and one just inside the true gap may be missed. The edges' error also passes into the formation energies of charged states, and of those with a shallow or localised carrier."]}, "run_times": {"this_property": ["Our DFT code, r²SCAN single point (5 atoms, 196 k-points): 5 s on 4 vCPUs (AMD EPYC).", "Our DFT code, HSE06 single point with band energies (5 atoms, 196 k-points, bands at 3 k-points): 16 s on 16 vCPUs (AMD EPYC).", "Our DFT code, r²SCAN single point with band energies (5 atoms, 375 k-points, bands at 4 k-points): 3 s on 4 vCPUs (Intel Xeon 6975P-C).", "Our DFT code, r²SCAN DFPT Γ-point phonons, permittivity and Born charges with their ground state (5 atoms, 196 k-points, further k-points of its own for the field's response): 10 s on 4 vCPUs (AMD EPYC 9R45).", "pydefect, finite-size charge corrections, 26 runs: 2 to 5 s each on 4 vCPUs, summing to 73 s.", "Its runs, timed or not, include those on the perfect crystal, and any on an element, but not those behind its hull of competing phases."]}}